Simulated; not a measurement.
{"formula": "KY(SO4)2", "space_group": "R-3", "property": "electric field gradients and quadrupole couplings", "method": {"name": "r²SCAN", "program": "dft", "known_error": "In our tests on 74 crystals, 83 quadrupole couplings of various elements lay typically 10% from the measured ones, and within 25% four times in five, though small ones can be far off."}, "notes": ["The gradients are for atoms at rest. Vzz is the tensor's principal value of largest size. A coupling is the size of eQVzz/h, for the isotope's tabulated quadrupole moment Q (Stone, IAEA, INDC(NDS)-0833, 2021). A site's number counts its element's sites in the structure's order.", "The remaining notes are on the crystal's structure and ground state.", "The gap in r²SCAN is typically 20 to 30% too narrow, by our tests."], "caution": "The crystal's structure or ground state is in some doubt; see the notes after the results.", "structure": {"cell": {"a": 5.096, "c": 22.953}, "sites": [["K", "3a", 0, 0, 0], ["Y", "3b", 0, 0, 0.5], ["S", "6c", 0, 0, 0.2482], ["O", "6c", 0, 0, 0.3111], ["O", "18f", 0.0158, 0.2811, 0.225]], "relaxed_in": "r²SCAN", "starting_structure": "a calculated one, made by putting other elements into a structure from the Materials Project or the Crystallography Open Database and relaxing it with the learned potential PET-OMat"}, "values": {"sites": {"K": {"Vzz_1e21_V_per_m2": 1.33, "asymmetry": 0.0, "Vzz_axis": "along c", "isotope": "39K", "quadrupole_coupling_size_MHz": 1.93, "highest_NQR_line_MHz": 0.967}, "Y": {"Vzz_1e21_V_per_m2": -2.19, "asymmetry": 0.0}, "S": {"Vzz_1e21_V_per_m2": -3.24, "asymmetry": 0.0, "isotope": "33S", "quadrupole_coupling_size_MHz": 5.43, "highest_NQR_line_MHz": 2.72}, "O1": {"Vzz_1e21_V_per_m2": 12.5, "asymmetry": 0.0, "isotope": "17O", "quadrupole_coupling_size_MHz": 7.77, "highest_NQR_line_MHz": 2.33}, "O2": {"Vzz_1e21_V_per_m2": 13.7, "asymmetry": 0.09, "isotope": "17O", "quadrupole_coupling_size_MHz": 8.46, "highest_NQR_line_MHz": 2.53}}}, "ground_state": {"method": "r²SCAN", "program": "dft", "energy_above_hull_meV_per_atom": 19, "magnetic_order": "none"}, "notes_on_the_results": {"notes": ["The remaining notes are on the crystal's structure and ground state.", "The crystal lies 19 meV per atom above another structure of this formula, one built by analogy with a form of KNdS₂O₈, in space group P-1."]}, "run_times": {"this_property": ["r²SCAN single point with electric field gradients (12 atoms, 256 k-points): 19 s on 4 vCPUs (Intel Xeon)."]}}